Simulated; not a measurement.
{"formula": "CaCu4Al8", "space_group": "I4/mmm", "property": "electric field gradients and quadrupole couplings", "method": {"name": "r²SCAN", "program": "dft", "known_error": "In our tests on 74 crystals, 83 quadrupole couplings of various elements lay typically 10% from the measured ones, and within 25% four times in five, though small ones can be far off."}, "notes": ["The gradients are for atoms at rest. Vzz is the tensor's principal value of largest size. A coupling is the size of eQVzz/h, for the isotope's tabulated quadrupole moment Q (Stone, IAEA, INDC(NDS)-0833, 2021). A site's number counts its element's sites in the structure's order."], "caution": "Some of these results are doubtful; see the notes after them.", "values": {"sites": {"Ca": {"Vzz_1e21_V_per_m2": 0.06, "asymmetry": 0.0, "isotope": "43Ca", "quadrupole_coupling_size_MHz": 0.059, "highest_NQR_line_MHz": 0.013}, "Cu": {"Vzz_1e21_V_per_m2": -1.97, "asymmetry": 0.65, "Vzz_axis": "at 18° to its shortest bond (to Cu)", "isotope": "63Cu", "quadrupole_coupling_size_MHz": 10.5, "highest_NQR_line_MHz": 5.58}, "Al1": {"Vzz_1e21_V_per_m2": 1.3, "asymmetry": 0.47, "isotope": "27Al", "quadrupole_coupling_size_MHz": 4.62, "highest_NQR_line_MHz": 1.33}, "Al2": {"Vzz_1e21_V_per_m2": 1.54, "asymmetry": 0.09, "isotope": "27Al", "quadrupole_coupling_size_MHz": 5.45, "highest_NQR_line_MHz": 1.63}}}, "structure": {"cell": {"a": 8.769, "c": 5.106}, "sites": [["Ca", "2a", 0, 0, 0], ["Cu", "8f", 0.25, 0.25, 0.25], ["Al", "8i", 0.348, 0, 0], ["Al", "8j", 0.2789, 0.5, 0]], "relaxed_in": "r²SCAN", "starting_structure": "a calculated one from the Materials Project"}, "ground_state": {"method": "r²SCAN", "program": "dft", "energy_above_hull_meV_per_atom": 0, "magnetic_order": "none"}, "notes_on_the_results": {"notes": ["By Löwdin's projections, Cu's d orbitals hold 9.70 electrons, and dxy + dx²−y² − (dxz + dyz)/2 − dz² is −0.03, with z along the axis of Vzz. These counts move charge from anions to cations, so they compare only between sites with like neighbours, and to about 0.03 electron. A positive imbalance makes Vzz more positive, but uneven p orbitals, which aren't counted, often outweigh it.", "At Ca, Al1 and Al2, a coarser mesh of k-points may change the gradient by up to a quarter, or by 0.04 × 10²¹ V/m² where it is small."]}, "run_times": {"this_property": ["r²SCAN single point with electric field gradients (13 atoms, 1,215 k-points): 9 s on 16 vCPUs (AMD EPYC).", "r²SCAN single point with electric field gradients (13 atoms, 500 k-points): 8 s on 4 vCPUs (AMD EPYC).", "r²SCAN single point (13 atoms, 500 k-points): 12 s on 4 vCPUs (AMD EPYC).", "Together these used 3.7 vCPU-minutes."]}}